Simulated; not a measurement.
{"formula": "C4H12F10N2Th2", "space_group": "P2_1/c", "property": "refractive index and optical absorption", "method": {"name": "r²SCAN+rVV10 by independent particles, moved to HSE06's gap, without excitons, local fields, phonons or spin–orbit coupling", "program": "dft", "known_error": "In our tests on 54 crystals with direct gaps over 1.2 eV, it missed the refractive index measured below the gap by 3% on average, while Abbe numbers were about a quarter too high, and absorption near the edge was often only half the measured."}, "notes": ["Local fields would lower the index and the absorption most for light polarised perpendicular to its layers. In our tests on four layered semiconductors, that index less the one within the layers was 0.2 to 0.6 too high, so a large birefringence may be half the real one, and a small one many times too small or of the wrong sign.", "The onsets rest on HSE06's gap, which is too narrow in such halides, and leave out excitons, which lower a real edge and so take back part of that error. In our tests on five, that gap lay from 1.5 eV under the measured edge of absorption to 0.3 above it.", "The remaining notes are on the crystal's structure and ground state.", "The gap in r²SCAN+rVV10 is typically 20 to 30% too narrow, by our tests.", "With spin–orbit coupling a gap in r²SCAN+rVV10 is usually too narrow, so it needn't be nearer the real one than the gap without."], "caution": "The crystal's structure or ground state is in some doubt; see the notes after the results.", "values": {"refractive_index_at_long_wavelengths": 1.57, "electronic_permittivity": 2.46, "refractive_index_at_589_nm": 1.58, "refractive_index_at_589_nm_by_polarisation": {"along b": 1.57, "at 27° from c": 1.58, "at 42° from a": 1.58}, "birefringence_at_long_wavelengths": 0.012, "birefringence_at_589_nm": 0.012, "abbe_number": 94, "onset_of_direct_absorption_at_1_per_μm_eV": 9.16, "onset_above_band_gap_eV": 0.1, "onset_of_direct_absorption_at_10_per_μm_eV": 9.39, "direct_absorption_at_589_nm_per_μm": 0, "efficiency_of_an_ideal_solar_cell_0.5_μm_thick_by_direct_absorption_percent": 0.0}, "structure": {"cell": {"a": 8.835, "b": 7.208, "c": 8.928, "beta": 104.89}, "sites": [["N", "4e", 0.0822, 0.1627, 0.071], ["H", "4e", 0.0061, 0.7389, 0.9657], ["H", "4e", -0.0023, 0.0869, 0.2639], ["H", "4e", 0.1295, 0.5727, 0.7124], ["H", "4e", 0.149, 0.1921, 0.864], ["H", "4e", 0.184, 0.2274, 0.133], ["H", "4e", 0.2117, 0.513, 0.4636], ["Th", "4e", 0.4289, 0.6466, 0.1544], ["C", "4e", 0.0303, 0.0188, 0.1677], ["C", "4e", 0.1126, 0.0801, 0.9281], ["F", "4e", 0.1631, 0.6443, 0.0816], ["F", "4e", 0.3492, 0.1539, 0.7377], ["F", "4e", 0.3624, 0.0777, 0.4555], ["F", "4e", 0.3753, 0.5342, 0.676], ["F", "4e", 0.388, 0.7038, 0.4031]], "relaxed_in": "r²SCAN+rVV10", "starting_structure": "a measured one from the Crystallography Open Database"}, "ground_state": {"method": "r²SCAN+rVV10", "program": "dft", "energy_above_hull_meV_per_atom": 47, "magnetic_order": "none"}, "notes_on_the_results": {"notes": ["Every transition is moved up by 1.77 eV, which makes the least direct gap 9.06 eV, as in HSE06. That is also its band gap.", "The transition across r²SCAN+rVV10's least direct gap, at Γ, is forbidden or nearly so: its Kane energy 2|p|²/m is under 0.01 eV. The first transition at that point whose mean Kane energy is 1 eV or more lies 0.43 eV higher.", "The polarisations' onsets lie close together: their spread, from where one reaches 1 per μm to where all do, is 0.06 eV.", "Up to 16 eV, the mean ε₂, smoothed by 0.1 eV, has peaks of 1.6 at 9.9 eV and 3.8 at 14.8 eV.", "The remaining notes are on the crystal's structure and ground state.", "The ground state's band edges weren't searched for again with spin–orbit coupling, so its gap with that may be too wide."]}, "run_times": {"this_property": ["HSE06 single point with band energies (60 atoms, 12 k-points, bands at 7 k-points): 36 s on 16 vCPUs (AMD EPYC).", "r²SCAN+rVV10 single point with independent-particle optics (60 atoms, 36 k-points, 18-point k-mesh for the optics, 335 bands, k·p interpolation between the k-points): 61 s on 16 vCPUs (AMD EPYC).", "r²SCAN+rVV10 single point with independent-particle optics (60 atoms, 36 k-points, 1 k-point for the optics, 156 empty bands): 35 s on 16 vCPUs (AMD EPYC).", "Together these used 35 vCPU-minutes."]}}